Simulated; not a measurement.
{"series": "On the fivefold site of the (01-12) face of a trifluoride of corner-sharing octahedra, Ga(NMe₂)₃ hands one NMe₂ to a metal atom, and leaves with one of the surface's halogen atoms", "what_changes": "the compound", "about": "These values are gathered from the members' own records, and the series may have further members that aren't given here. A pair of members is compared in the methods that have both. The methods disagree on it if two put it in opposite orders, each by more than any stated margin, and it's otherwise too close to tell if one is within that margin. Signs are counted likewise. A percentage is null where the mean size is within the margin. Agreement between methods doesn't show that they're right.", "quantities": [{"quantity": "the adsorption energy, in eV", "methods_and_checks": ["A model of a step in thermal atomic layer etching. Materials and reagents are varied systematically, so this pair needn't be a known or workable etch. A star marks what is bound to the surface. Each gas is the one written molecule, though some would condense or form dimers, as those of Al and Ga do strongly. Plane-wave PAW DFT on slabs in the DFT code, with no zero-point terms. A learned potential proposed the structures, r²SCAN+rVV10 converged them, and any other method is a single point on those. This sort missed our check against the temperatures at which chlorosilanes begin to exchange Cl for F on fluoride powders, which tests only an order. Over 14 cases, the path's highest point over the free reagent in r²SCAN+rVV10 put 16 of 22 like pairs (73%) in the measured order, where the mark was 75% and chance gives 50%. No other reagent or sort of surface was tested. Si(CH₃)₄, which doesn't react, lay above SiCl₄ on 5 of the 5 fluorides that have both values, where the mark was 5 of 6. No single step's measured barrier was found. RPBE has no dispersion term, so can put a state that dispersion binds, as it does a large adsorbed molecule, far too high. The methods' agreement is therefore also counted without it. A search with twice the effort and another seed led DFT to a highest saddle or a product over 0.1 eV lower in 8 of 28 repeated cases (by up to 1.19 eV), and to another sort of outcome in 3. On bare oxides alone, it found a lower one in 4 of 7. "], "members": [{"member": "AlF₃", "note": "F* + Ga(NMe₂)₃ → NMe₂* + GaF(NMe₂)₂. NMe₂ is dimethylamide. The gas is bound as an adduct, by its Ga to the surface's F. Its own record lists a doubt.", "r²SCAN+rVV10": -3.5, "HSE06-D3(BJ)": -3.15, "rev-vdW-DF2": -2.87, "RPBE": -0.49}, {"member": "GaF₃", "note": "F* + Ga(NMe₂)₃ → NMe₂* + GaF(NMe₂)₂. NMe₂ is dimethylamide. The gas is bound as an adduct, by its Ga to the surface's F. Its own record lists a doubt.", "r²SCAN+rVV10": -3.64, "HSE06-D3(BJ)": -3.15, "rev-vdW-DF2": -2.88, "RPBE": -0.32}], "agreement": {"margin": 0.03, "all methods but RPBE": {"on_each_member's_sign": {"agree": 2, "disagree": 0}, "on_each_pair's_order": {"agree": 0, "disagree": 0, "too_close_to_tell": 1}}, "all methods": {"on_each_member's_sign": {"agree": 2, "disagree": 0}, "on_each_pair's_order": {"agree": 0, "disagree": 1}}, "HSE06-D3(BJ) against r²SCAN+rVV10": {"on_each_member's_sign": {"agree": 2, "disagree": 0}, "on_each_pair's_order": {"agree": 0, "disagree": 0, "too_close_to_tell": 1}, "mean_difference": 0.42, "mean_absolute_difference_as_percent_of_the_mean_size": 11.8, "mean_absolute_difference_in_changes_between_members_as_percent_of_their_mean_size": 100.0}, "rev-vdW-DF2 against r²SCAN+rVV10": {"on_each_member's_sign": {"agree": 2, "disagree": 0}, "on_each_pair's_order": {"agree": 0, "disagree": 0, "too_close_to_tell": 1}, "mean_difference": 0.695, "mean_absolute_difference_as_percent_of_the_mean_size": 19.5, "mean_absolute_difference_in_changes_between_members_as_percent_of_their_mean_size": 92.9}, "RPBE against r²SCAN+rVV10": {"on_each_member's_sign": {"agree": 2, "disagree": 0}, "on_each_pair's_order": {"agree": 0, "disagree": 1}, "mean_difference": 3.17, "mean_absolute_difference_as_percent_of_the_mean_size": 88.7, "mean_absolute_difference_in_changes_between_members_as_percent_of_their_mean_size": 221.4}}}, {"quantity": "the reaction energy, in eV", "methods_and_checks": ["A model of a step in thermal atomic layer etching. Materials and reagents are varied systematically, so this pair needn't be a known or workable etch. A star marks what is bound to the surface. Each gas is the one written molecule, though some would condense or form dimers, as those of Al and Ga do strongly. Plane-wave PAW DFT on slabs in the DFT code, with no zero-point terms. A learned potential proposed the structures, r²SCAN+rVV10 converged them, and any other method is a single point on those. This sort missed our check against the temperatures at which chlorosilanes begin to exchange Cl for F on fluoride powders, which tests only an order. Over 14 cases, the path's highest point over the free reagent in r²SCAN+rVV10 put 16 of 22 like pairs (73%) in the measured order, where the mark was 75% and chance gives 50%. No other reagent or sort of surface was tested. Si(CH₃)₄, which doesn't react, lay above SiCl₄ on 5 of the 5 fluorides that have both values, where the mark was 5 of 6. No single step's measured barrier was found. RPBE has no dispersion term, so can put a state that dispersion binds, as it does a large adsorbed molecule, far too high. The methods' agreement is therefore also counted without it. A search with twice the effort and another seed led DFT to a highest saddle or a product over 0.1 eV lower in 8 of 28 repeated cases (by up to 1.19 eV), and to another sort of outcome in 3. On bare oxides alone, it found a lower one in 4 of 7. "], "members": [{"member": "AlF₃", "note": "F* + Ga(NMe₂)₃ → NMe₂* + GaF(NMe₂)₂. NMe₂ is dimethylamide. The surface after is in the lowest form that was found with the ligand on that atom, and not the path's own. Its own record lists a doubt.", "r²SCAN+rVV10": 0.49, "rev-vdW-DF2": 0.47, "RPBE": 0.94, "HSE06-D3(BJ)": 0.54, "ωB97M-V": 0.43}, {"member": "GaF₃", "note": "F* + Ga(NMe₂)₃ → NMe₂* + GaF(NMe₂)₂. NMe₂ is dimethylamide. The surface after is in the lowest form that was found with the ligand on that atom, and not the path's own. Its own record lists a doubt.", "r²SCAN+rVV10": -0.54, "rev-vdW-DF2": -0.54, "RPBE": 0.02, "HSE06-D3(BJ)": -0.44, "ωB97M-V": -0.55}], "agreement": {"margin": 0.03, "all methods": {"on_each_member's_sign": {"agree": 1, "disagree": 0, "too_close_to_tell": 1}, "on_each_pair's_order": {"agree": 1, "disagree": 0}}, "rev-vdW-DF2 against r²SCAN+rVV10": {"on_each_member's_sign": {"agree": 2, "disagree": 0}, "on_each_pair's_order": {"agree": 1, "disagree": 0}, "mean_difference": -0.01, "mean_absolute_difference_as_percent_of_the_mean_size": 1.9, "mean_absolute_difference_in_changes_between_members_as_percent_of_their_mean_size": 1.9}, "RPBE against r²SCAN+rVV10": {"on_each_member's_sign": {"agree": 1, "disagree": 0, "too_close_to_tell": 1}, "on_each_pair's_order": {"agree": 1, "disagree": 0}, "mean_difference": 0.505, "mean_absolute_difference_as_percent_of_the_mean_size": 98.1, "mean_absolute_difference_in_changes_between_members_as_percent_of_their_mean_size": 10.7}, "HSE06-D3(BJ) against r²SCAN+rVV10": {"on_each_member's_sign": {"agree": 2, "disagree": 0}, "on_each_pair's_order": {"agree": 1, "disagree": 0}, "mean_difference": 0.075, "mean_absolute_difference_as_percent_of_the_mean_size": 14.6, "mean_absolute_difference_in_changes_between_members_as_percent_of_their_mean_size": 4.9}, "ωB97M-V against r²SCAN+rVV10": {"on_each_member's_sign": {"agree": 2, "disagree": 0}, "on_each_pair's_order": {"agree": 1, "disagree": 0}, "mean_difference": -0.035, "mean_absolute_difference_as_percent_of_the_mean_size": 6.8, "mean_absolute_difference_in_changes_between_members_as_percent_of_their_mean_size": 4.9}}}]}